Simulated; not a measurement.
{"formula": "Ca2Cu3P4", "space_group": "Ibam", "property": "Bader charges", "method": {"name": "r²SCAN, with Bader's analysis of the density", "program": "our DFT code", "known_error": "In our tests on over 100 crystals, our DFT code's and VASP's mean charges of an element differed by 0.01 e in the median, and by about 0.3 e at most, in perchlorates, where our DFT code's match a calculation with all the electrons."}, "notes": ["A Bader charge is not an oxidation state: in a salt it's usually smaller, and in an alloy it also counts how the atoms share the space.", "Our own script averages the atoms' charges, and gives any maximum of the density on a bond between two like atoms of a non-metal or metalloid to those atoms.", "Electrons between the atoms, as in an electride, count as an atom's unless the density has a maximum there."], "structure": {"cell": {"a": 5.621, "b": 11.235, "c": 9.511}, "sites": [["Ca", "8j", 0.239, 0.3784, 0], ["Cu", "4a", 0, 0, 0.25], ["Cu", "8g", 0, 0.2504, 0.25], ["P", "16k", 0.2505, 0.3754, 0.3821]], "relaxed_in": "r²SCAN", "starting_structure": "a calculated one from the Open Quantum Materials Database"}, "values": {"mean_charges_e": {"Ca": 1.43, "Cu": 0.15, "P": -0.83}, "mean_basin_volumes_Å3": {"Ca": 12.8, "Cu": 13.2, "P": 21.3}}, "ground_state": {"method": "r²SCAN", "program": "our DFT code", "energy_above_hull_meV_per_atom": 0, "magnetic_order": "none"}, "run_times": {"this_property": ["Our DFT code, r²SCAN single point with Bader charges (18 atoms, 360 k-points): 25 s on 16 vCPUs (AMD EPYC)."]}}